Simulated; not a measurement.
{"formula": "FrNiCl3", "space_group": "P6_3/mmc", "property": "effective masses", "method": {"name": "r²SCAN+U+rVV10 without spin–orbit coupling or phonons, as the bare bands' conductivity masses, averaged over each edge's carriers at 300 K", "program": "The DFT code and BoltzTraP2 26.3.1"}, "notes": ["A carrier's mass is the harmonic mean over directions.", "The distance to the next band is the least at one k-point, among the states within 0.1 eV of the edge.", "The masses are averaged over magnetic domains.", "Spin–orbit coupling on its heavy atoms can change the masses markedly.", "The moments are held in their order, which a real crystal may have lost at 300 K. Another order, even of nearly the same energy, can halve or double a heavy mass.", "These masses can depend strongly on the U, and with the same U two codes differed by a quarter in one of our tests. Real carriers in such a crystal may hop as small polarons, which are left out.", "The remaining notes are on the crystal's structure and ground state.", "Nearly all the compounds of Fr from which the hull is built are copies of like elements' compounds, so a missing competing phase is likelier than usual.", "In our tests on five chlorides and bromides, the gap in r²SCAN with a U was up to 1.5 eV too narrow.", "r²SCAN+U+rVV10 can choose the wrong magnetic order, or give one to a crystal that really has none."], "caution": "Some of these results are doubtful; see the notes after them.", "structure": {"cell": {"a": 7.231, "c": 5.932}, "sites": [["Fr", "2c", "1/3", "2/3", 0.25], ["Ni", "2a", 0, 0, 0], ["Cl", "6h", 0.8476, 0.6952, 0.25]], "relaxed_in": "r²SCAN+U+rVV10 (U = 2.4 eV on Ni)", "starting_structure": "a guess, made by putting other elements into another crystal's structure, with its cell estimated from like compounds, by learned potentials and a fit to DFT's volumes"}, "values": {"electron_mass_mₑ": 14, "electron_masses_by_direction_mₑ": {"in the ab plane": 12, "along c": 19}, "electron_density_of_states_mass_mₑ": 12, "effective_density_of_conduction_states_at_300_K_per_cm3": 1.1e+21, "distance_to_the_next_conduction_band_of_its_spin_eV": 0.0, "hole_mass_mₑ": 4.0, "hole_masses_by_direction_mₑ": {"in the ab plane": 5.0, "along c": 2.9}, "hole_density_of_states_mass_mₑ": 7.7, "effective_density_of_valence_states_at_300_K_per_cm3": 5.4e+20, "distance_to_the_next_valence_band_of_its_spin_eV": 0.0}, "ground_state": {"method": "r²SCAN+U+rVV10", "program": "dft", "energy_above_hull_meV_per_atom": 0, "magnetic_order": "antiferromagnetic"}, "notes_on_the_results": {"notes": ["The magnetic cell is twice as large as the crystal's primitive cell. That folds the bands, so the next band can be the same one, brought from another wavevector."], "on_the_method": {"known_error": "We have no test on magnets or on bands as narrow as its electrons' and holes', whose masses depend strongly on the functional and the U, and whose real carriers often hop as small polarons."}}, "run_times": {"this_property": ["r²SCAN+U+rVV10 single point with band energies, 6 runs (20 atoms, 126 k-points, spin-polarised): from 77 s (bands at 40 k-points) to 6.6 min (bands at 320 k-points) on 16 vCPUs (Intel Xeon), summing to 21 min.", "BoltzTraP2, band interpolation and Boltzmann transport (20 atoms, 24 bands, 366 irreducible k-points): 13 s on 4 vCPUs (Intel Xeon).", "Together these used 5.6 vCPU-hours."]}}